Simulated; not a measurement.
{"formula": "BaSO4", "space_group": "Pnma", "property": "spin–orbit splittings at the band edges", "method": {"name": "r²SCAN with spin–orbit coupling", "program": "dft", "known_error": "In our tests on 11 semiconductors with no atom heavier than tellurium, r²SCAN's split-off energies were typically 5% under the measured ones (in Carrier and Wei, arXiv:cond-mat/0403409), while its gaps are usually too narrow, and its spin splittings have had only one test against measurement (Sakano et al., arXiv:1205.3005)."}, "notes": ["The bands, and so the gap, were made self-consistent with spin–orbit coupling, with no atom moved.", "The crystal has an inversion, which with time reversal keeps every level twofold, so no band's spins are split.", "Coordinates of k are in the reciprocal axes of the conventional cell.", "The remaining notes are on the crystal's structure and ground state.", "The gap in r²SCAN is typically 20 to 30% too narrow, by our tests."], "caution": "The crystal's structure or ground state is in some doubt; see the notes after the results.", "structure": {"cell": {"a": 8.906, "b": 5.453, "c": 7.176}, "sites": [["Ba", "4c", 0.1846, 0.25, 0.1577], ["S", "4c", 0.0635, 0.25, 0.6906], ["O", "4c", 0.1852, 0.25, 0.5503], ["O", "4c", 0.4136, 0.25, 0.8942], ["O", "8d", 0.0807, 0.029, 0.8115]], "relaxed_in": "r²SCAN", "starting_structure": "a measured one from the Crystallography Open Database"}, "values": {"r²SCAN_gap_without_the_coupling_eV": 7.02, "r²SCAN_gap_with_the_coupling_eV": 7.02, "valence_top_at": "near k = (0, 0, 0.33)", "conduction_bottom_at": "Γ", "valence_spin_splitting_meV": 0, "valence_spin_splitting_coefficient_α_eV_Å": 0, "conduction_spin_splitting_meV": 0, "conduction_spin_splitting_coefficient_α_eV_Å": 0}, "ground_state": {"method": "r²SCAN", "program": "dft", "energy_above_hull_meV_per_atom": 0, "magnetic_order": "none"}, "notes_on_the_results": {"notes": ["Without the coupling, neither edge is a threefold level that lies clear of the other bands, so no split-off energy is given.", "The remaining notes are on the crystal's structure and ground state.", "Learned potentials relaxed some other structures of this formula and put them higher, and DFT didn't calculate them, so one may still be lower."]}, "run_times": {"this_property": ["r²SCAN+SOC single point with band energies (24 atoms, 36 k-points, with a search for the band edges): 5.7 min on 16 vCPUs (Intel Xeon)."]}}